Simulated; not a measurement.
{"formula": "BiSnSbO6", "space_group": "P312", "property": "point defect", "of": {"defect": "W on Sb's site"}, "method": {"name": "HSE06 supercell at one k-point, with the atoms held where r²SCAN left them after a search in PBEsol, and corrected for its size", "program": "VASP 6.6.1, with our DFT code for the band gap and the permittivities, and pydefect 0.10.1 for the correction"}, "notes": ["Charges from +1 to −1 were calculated, in a supercell of 72 atoms whose images lie 9.9 Å apart. There, at one mean-value k-point, away from Γ, VASP relaxed ten defect structures with PBEsol, and then, with r²SCAN, the best at each charge that the defect held. A relaxation stops, often at its first step in the second functional, once it is predicted to gain under 4 meV more in the first or 8 meV in the second, and that gain is counted. One that runs out of steps may have up to 50 meV left. The size correction (after Kumagai and Oba) uses a static permittivity of 23 to 25 by axis.", "Where W has a partly filled d or f shell, its levels are less sure, since its structures and spins come from semilocal functionals, and a hybrid too can misplace such a shell.", "Each charge's spin was chosen at a k-point that splits degenerate levels, and in PBEsol unless another came close there, so a higher one may be the true one. Only the nearest neighbours are listed, so longer bonds may be left out.", "In such a compound of Bi, HSE06's gap may be too wide as well as too narrow, and the levels' depths err with it.", "Spin–orbit coupling is left out, though it is strong in the 5d shell of W, so any level or spin that involves that shell is less sure.", "The remaining notes are on the crystal's structure and ground state.", "With spin–orbit coupling a gap in r²SCAN is usually too narrow, so it needn't be nearer the real one than the gap without."], "caution": "Some of these results are doubtful; see the notes after them.", "structure": {"cell": {"a": 5.357, "c": 4.965}, "sites": [["Bi", "1a", 0, 0, 0], ["Sn", "1d", "1/3", "2/3", 0.5], ["Sb", "1f", "2/3", "1/3", 0.5], ["O", "6l", 0.3697, 0.01, 0.2791]], "relaxed_in": "r²SCAN", "starting_structure": "a calculated one, made by putting other elements into a structure from the Materials Project or the Crystallography Open Database and relaxing it with the learned potential PET-OMat"}, "values": {"host_band_gap_eV": 3.45, "stable_charges": [1, 0, -1], "further_charges_may_be_stable": true, "transition_levels": [{"charges": "+1/0", "above_valence_band_eV": 2.51, "below_conduction_band_eV": 0.94}, {"charges": "0/-1", "above_valence_band_eV": 3.12, "below_conduction_band_eV": 0.33}]}, "ground_state": {"method": "r²SCAN", "program": "our DFT code", "energy_above_hull_meV_per_atom": 30, "magnetic_order": "none"}, "notes_on_the_results": {"notes": ["VASP then ran HSE06 on four of the defect's structures and on the perfect cell, with the atoms held. Those are the states that were stable in r²SCAN or might become so, with any other spin that lay lowest in PBEsol but that neither of the two could hold, and the hybrid hasn't tested any other charge. The valence-band top is the perfect cell's highest level, moved by r²SCAN's step from its k-point to the true top, and the gap of 3.4 eV is HSE06's by our DFT code. These values leave out spin–orbit coupling, which narrows the ground state's gap by 0.39 eV.", "As the Fermi level rises through the gap, the defect's charge goes from +1 to 0, then −1. (+1/0) lies 2.51 eV above the valence-band top and 0.94 eV below the conduction-band bottom. (0/−1) lies 3.12 eV above the valence-band top and 0.33 eV below the conduction-band bottom.", "Counting from the valence-band top, the study from r²SCAN's energies, in the same gap, has (+1/0) at 2.28 eV. That study's energy at a charge of 0 isn't plain r²SCAN's, whose self-interaction tends to spread a carrier. The trapped electron's energy is taken from its orbital, as calculated in the same structure without that carrier. Not all of that study's levels are settled.", "At a charge of +1, it has 6 O at 1.94 Å, where Sb had 6 O at 1.99 Å. At a charge of 0, with one unpaired electron and 79% of the atoms' spin on one W, it has 6 O at 1.91 to 2.07 Å, where Sb had 6 O at 1.99 Å. At a charge of −1, with two unpaired electrons and 85% of the atoms' spin on one W, it has 6 O at 1.98 to 2.07 Å, where Sb had 6 O at 1.99 Å.", "With self-interaction taken out, the study in r²SCAN traps an electron 1.17 eV from the conduction-band bottom, at a charge of 0. Methods can differ by half an eV or more on such a carrier, even on one structure.", "No starting structure put a second electron into the first one's distortion, so a state with two may lie lower than any here, which would deepen its level or add one.", "Another form of this crystal is 1 meV per atom lower, so this one may be unstable to a distortion that this supercell can't hold.", "The remaining notes are on the crystal's structure and ground state.", "Without spin–orbit coupling, a wide gap in r²SCAN of an oxide of Bi is typically within about 10% of the measured edge of absorption."], "on_the_method": {"known_error": "Twenty donors' levels were 0.13 eV from measured ones on average, but the eight deeper than 0.1 eV were 0.3 off and the worst 1.2."}}, "run_times": {"this_property": ["Our DFT code, r²SCAN single point (9 atoms, 96 k-points): 7 s on 4 vCPUs (AMD EPYC).", "Our DFT code, HSE06 single point with band energies (9 atoms, 96 k-points, bands at 2 k-points): 46 s on 16 vCPUs (Intel Xeon).", "Our DFT code, r²SCAN single point with band energies (9 atoms, 150 k-points, bands at 4 k-points): 14 s on 4 vCPUs (Intel Xeon).", "Our DFT code, r²SCAN DFPT Γ-point phonons, permittivity and Born charges with their ground state (9 atoms, 96 k-points, further k-points of its own for the field's response): 39 s on 16 vCPUs (Intel Xeon).", "pydefect, finite-size charge corrections, 20 runs: 2 to 6 s each on 4 vCPUs (AMD EPYC), summing to 69 s.", "Its runs, timed or not, include those on the perfect crystal, and the semilocal search for the defect's structures."]}}